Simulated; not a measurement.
{"formula": "Mg3Te2Se", "space_group": "Cc", "property": "surface energy and band edges", "of": {"face": "(0 1 0)", "termination": "Mg, with MgTeSe at 0.12 Å beneath it as cut"}, "method": {"name": "r²SCAN+rVV10 on a slab, with HSE06 for the band edges that are marked so", "program": "dft", "known_error": "In our tests on ten faces, ionisation energies were on average 0.4 eV off in HSE06 and 0.8 in r²SCAN, and up to 1.1 and 1.7 too low (MgO), and seven faces' affinities 0.3 and 0.4 eV off on average, and up to 0.9 and 1.2; the surface energy is untested."}, "notes": ["The cut breaks 3.6 Mg–Se (2.59 Å) and 3.6 Mg–Te (2.77 Å) bonds per nm², for the two new faces together.", "The slab is bare and stoichiometric. A learned potential (PET-OMat) chose its cut and starting positions, from which r²SCAN+rVV10 relaxed it, with its middle held. A reconstruction may have been missed.", "The remaining notes are on the crystal's structure and ground state.", "The gap in r²SCAN+rVV10 is typically 20 to 30% too narrow, by our tests.", "With spin–orbit coupling a gap in r²SCAN+rVV10 is usually too narrow, so it needn't be nearer the real one than the gap without."], "values": {"surface_energy_J_per_m2": 0.53, "ionisation_energy_eV": 6.05, "electron_affinity_eV": 3.1, "ionisation_energy_hse06_eV": 6.28, "electron_affinity_hse06_eV": 3.08, "gap_at_face_eV": 2.94, "tensile_surface_stress_averaged_over_directions_N_per_m": 0.1, "outer_atoms_move_out_from_slab_middle_A": {"Mg": -0.51}}, "structure": {"cell": {"a": 7.672, "b": 13.301, "c": 7.658, "beta": 109.33}, "sites": [["Mg", "4a", 0, 0.0735, 0], ["Mg", "4a", 0.0055, 0.239, 0.5225], ["Mg", "4a", 0.0302, 0.416, 0.023], ["Te", "4a", 0.3851, 0.0843, 0.1393], ["Te", "4a", 0.3874, 0.254, 0.6392], ["Se", "4a", 0.3868, 0.4202, 0.1406]], "relaxed_in": "r²SCAN+rVV10", "starting_structure": "a calculated one from the Alexandria database", "slab": {"atoms": 36, "thickness_A": 20.0, "surface_cell": {"a": 7.66, "b": 7.67, "gamma": 109.3}}}, "ground_state": {"method": "r²SCAN+rVV10", "program": "dft", "energy_above_hull_meV_per_atom": 18, "magnetic_order": "none"}, "notes_on_the_results": {"notes": ["The values leave out spin–orbit coupling, which takes the crystal's gap from 2.94 to 2.75 eV, and can move both band edges.", "Another cut of this face gives 0.51 J/m², as the mean of its two sides."]}, "run_times": {"this_property": ["The learned potential PET-OMat, first guess at the structure, which DFT may not use (12 atoms): 7 s on 4 vCPUs (AMD EPYC).", "The learned potential PET-OMat, screening and relaxations of candidate slabs, 3 runs (at most 128 atoms): from 58 s (1 face) to 6.1 min (14 faces) on 16 vCPUs, summing to 8.8 min.", "r²SCAN+rVV10 single point, 17 runs: from 16 s (24 atoms, 24 k-points) to 7.9 min (72 atoms, 40 k-points, cell with vacuum) on 16 vCPUs (AMD EPYC), summing to 26 min.", "r²SCAN+rVV10 single point, 7 runs: from 17 s (12 atoms, 36 k-points) to 63 s (24 atoms, 9 k-points, cell with vacuum) on 4 vCPUs, summing to 3.6 min.", "r²SCAN+rVV10 relaxation in a fixed cell, 2 runs (24 atoms, 9 k-points, cell with vacuum, 4 steps): 1.8 to 3.8 min each on 4 vCPUs.", "r²SCAN+rVV10 relaxation in a fixed cell, 7 runs (cell with vacuum): from 34 s (24 atoms, 9 k-points, 4 steps) to 2.3 min (36 atoms, 25 k-points, 5 steps) on 16 vCPUs (AMD EPYC), summing to 7.9 min.", "r²SCAN+rVV10 single point with band energies, 4 runs (cell with vacuum): from 62 s (36 atoms, 9 k-points, bands at 20 k-points) to 5.6 min (96 atoms, 4 k-points, bands at 12 k-points) on 16 vCPUs, summing to 12 min.", "r²SCAN+rVV10 single point with band energies (12 atoms, 3×3×3 k-mesh, bands at 1 k-point): 13 s on 4 vCPUs (AMD EPYC).", "HSE06 single point with band energies (12 atoms, 3×3×3 k-mesh, bands at 3 k-points): 38 s on 16 vCPUs (AMD EPYC).", "HSE06 single point, 4 runs (cell with vacuum): from 4.2 min (24 atoms, 4 k-points) to 14 min (24 atoms, 9 k-points) on 16 vCPUs, summing to 28 min.", "Together these used 23 vCPU-hours.", "These runs were for 5 cuts of its faces together."]}}